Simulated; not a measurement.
{"formula": "SrRhAsF", "space_group": "P4/nmm", "property": "magnetic ground state among collinear orders", "method": {"name": "r²SCAN", "program": "dft", "known_error": "On metals with no moment on V to Ni or in an f shell in our tests, it told rightly whether a magnet has a net moment or is an antiferromagnet in 4 of 7, gave moments to 7 of 18 that have no magnetic order, and made weak magnets' moments several times too large. Its competing phases and elements may have used one too. Put on one zero, their energies agreed within 0.13 meV per atom in nine of ten, but about one magnetic run in fifty ended in another state."}, "notes": ["The moments are spins alone, and a site's is that within a sphere whose radius is about 0.4 of its atom's shortest bond.", "The polarisation is averaged over about 0.1 eV."], "caution": "Some of these results are doubtful; see the notes after them.", "structure": {"origin_choice": 2, "cell": {"a": 4.14, "c": 8.591}, "sites": [["Sr", "2c", 0.25, 0.25, 0.34], ["Rh", "2a", 0.75, 0.25, 0], ["As", "2c", 0.25, 0.25, 0.8482], ["F", "2b", 0.75, 0.25, 0.5]], "relaxed_in": "r²SCAN", "starting_structure": "a calculated one from the Alexandria database"}, "values": {"magnetic_order": "ferromagnetic", "kind_of_order_is_decided_in_this_method": false, "net_moment_μB_per_formula_unit": 0.35, "magnetisation_T": 0.055, "site_moments_μB": {"Rh": 0.29}, "spin_polarisation_at_fermi_level_percent": 34, "list_of_orders": [{"order": "parallel spins", "energy_meV_per_magnetic_atom": 0}, {"order": "spins opposed in none of the Rh–Rh pairs at 2.93 Å and all at 8.59 Å", "energy_meV_per_magnetic_atom": 0.0}, {"order": "spins opposed in half of the Rh–Rh pairs at 2.93 Å and none at 8.59 Å (0.2 μB on Rh)", "energy_meV_per_magnetic_atom": 9.7}, {"order": "spins opposed in half of the Rh–Rh pairs at 2.93 Å and all at 8.59 Å (0.2 μB on Rh)", "energy_meV_per_magnetic_atom": 11.9}]}, "ground_state": {"method": "r²SCAN", "program": "dft", "energy_above_hull_meV_per_atom": 0}, "notes_on_the_results": {"notes": ["By their coarse meshes of k-points, the list's energies can be several meV off.", "The magnetic order is undecided, since the lowest states are too close to rank with confidence. One of them has opposed spins and no net moment, and the values are for another. DFT often gives a metal weak moments that the real one lacks, so this one's may not be real.", "This is the lowest state found from ten collinear starts. The list's distances and energies, per Rh, are from rougher runs with fewer k-points, on the structure relaxed from parallel spins. With the full k-points, and relaxed only where that promised a gain, the best other state lies within 0.1 meV per Rh of it. The list leaves out the state without moments, which lies at +14.6."]}}